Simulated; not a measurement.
{"title": "AsH₃(g) → AsH₂* + H*, at the two atoms of one dimer (bare Si and bare Si) on Si(001)-2×1", "sort": "dissociative adsorption", "process": "epitaxy on Si from the vapour, or its doping, pretreatment or contamination", "equation": "AsH₃(g) → AsH₂* + H*", "surface": "Si(001)-2×1: rows of dimers, eight to a cell. It is clean. The site is the two atoms of one dimer (Si and Si), which are bare. In the equation, * marks a group on the surface.", "molecules": ["arsine"], "series": [{"series": "dissociative adsorption, as the reaction changes (crystal: Si; face: (001)-2×1; cover of the other sites: none; at the two atoms of one dimer (bare Si and bare Si))", "what_changes": "the reaction", "here": "AsH₃(g) → AsH₂* + H*"}, {"series": "dissociative adsorption, as the crystal changes (reaction: AsH₃(g) → AsH₂* + H*; face: (001)-2×1; cover of the other sites: none; site: the two atoms of one dimer)", "what_changes": "the crystal", "here": "Si, at the two atoms of one dimer (bare Si and bare Si)"}, {"series": "dissociative adsorption, as the crystal changes (reaction: AsH₃(g) → AsH₂* + H*; face: (001)-2×1; cover of the other sites: none; strain: that of growth on Si; at the two atoms of one dimer (bare Si and bare Si))", "what_changes": "the crystal", "here": "Si"}, {"series": "dissociative adsorption, as the face changes (reaction: AsH₃(g) → AsH₂* + H*; crystal: Si; cover of the other sites: none)", "what_changes": "the face", "here": "(001)-2×1, at the two atoms of one dimer (bare Si and bare Si)"}, {"series": "dissociative adsorption, as the cover of the other sites changes (reaction: AsH₃(g) → AsH₂* + H*; crystal: Si; face: (001)-2×1; at the two atoms of one dimer (bare Si and bare Si))", "what_changes": "the cover of the other sites", "here": "none"}, {"series": "dissociative adsorption, as the site changes (reaction: AsH₃(g) → AsH₂* + H*; crystal: Si; face: (001)-2×1; cover of the other sites: none)", "what_changes": "the site", "here": "at the two atoms of one dimer (bare Si and bare Si)"}, {"series": "dissociative adsorption, as the site's atoms change (reaction: AsH₃(g) → AsH₂* + H*; crystal: Si; face: (001)-2×1; cover of the other sites: none; site: the two atoms of one dimer)", "what_changes": "the site's atoms", "here": "at the two atoms of one dimer (bare Si and bare Si)"}, {"series": "dissociative adsorption, as the strain changes (reaction: AsH₃(g) → AsH₂* + H*; crystal: Si; face: (001)-2×1; cover of the other sites: none; at the two atoms of one dimer (bare Si and bare Si))", "what_changes": "the strain", "here": "none"}, {"series": "dissociative adsorption, as the top layers change (reaction: AsH₃(g) → AsH₂* + H*; crystal: Si; face: (001)-2×1; cover of the other sites: none; site: the two atoms of one dimer)", "what_changes": "the top layers", "here": "the crystal's own, at the two atoms of one dimer (bare Si and bare Si)"}, {"series": "dissociative adsorption, as a guest atom changes (reaction: AsH₃(g) → AsH₂* + H*; crystal: Si; face: (001)-2×1; cover of the other sites: none; at the two atoms of one dimer (bare Si and bare Si))", "what_changes": "a guest atom", "here": "none"}], "method": {"slab": "The slab has 7 atomic layers, and was built at the bulk's r²SCAN+rVV10 lattice constants. Its lowest two layers are held, as is the underside's ending of H. The top's reconstruction and cover were chosen, and weren't tested against others. For this record DFT relaxed all but the 64 held atoms of the slab's 144 (Si₁₁₂H₃₂), in a periodic cell of 15.37 by 15.37 Å at 90° (2.36 nm²) that is 27.5 Å high.", "dft": "Plane-wave PAW DFT in our DFT code, with a cutoff of 510 eV (around which the plane waves fade out), the single k-point (0.25, 0.25), Gaussian smearing of 0.02 eV and a dipole correction. Each gas is one molecule in a box, at the same cutoff. Structures were converged on r²SCAN+rVV10's own forces, to 0.03 eV/Å unless a doubt says otherwise, by our optimiser, in which a learned potential only chooses the next point. Each energy is then a single point with a search for lower electronic states, magnetic ones included. The values in HSE06-D3(BJ), rev-vdW-DF2 and RPBE are such single points on r²SCAN+rVV10's structures, and not those methods' own minima or saddles. RPBE has no dispersion term, so can put a state that dispersion binds, as it does a large adsorbed molecule, far too high.", "search": "Paths were searched with the potential PET-MAD (PET-MAD-S 1.6, learned from r²SCAN without spin), with D3(BJ) added. From 2 choices of reacting atoms it relaxed 217 poses with the bonds half made, tried to climb from 28 of them to saddles, and drove the bonds from 20 other starts, and found 28 paths, repeats included. Some of those tries were on this slab with its other bare atoms of group IV capped by H, since the potential can let them catch the fragments. A saddle from there was only a first guess on the bare slab. 2 of the lowest paths were then tried in DFT. The record gives one that runs downhill from the gas if there is one, and otherwise the lowest, preferring those without side reactions. Each saddle has a negative curvature in DFT, and was followed down on both sides. A lower path, or another reaction altogether, may exist. Any barrier between the gas and the path's start wasn't searched for in DFT.", "zero_point_terms": "They are harmonic, from the vibrations of 10 atoms at and around the reacting bonds, with all the others held. Each is for r²SCAN+rVV10's own states, and needn't suit a method whose value is between others.", "warnings": "The optimiser's points go through the program's interface for dynamics, which can warn of a trajectory's energy whenever the search jumps to an unrelated structure. A real change of electronic state at a given structure shows against its single point, and is then listed as a doubt."}, "known_errors": ["This sort of step missed our check against measurements. Against 3 measured activation energies of hydrides' and HCl's sticking on Si(001) and Ge(001), with zero-point terms added and the lowest of our mechanisms for each, r²SCAN+rVV10 was off by 0.33 eV on average (98% of their mean size), and too low in each. On the same structures the error was 0.26 eV (77%) in HSE06-D3(BJ), 0.21 eV (62%) in rev-vdW-DF2, 0.19 eV (57%) in RPBE. An apparent activation energy of sticking is only a rough measure of the saddle's energy from the gas.", "In 94 random steps of this kind, a second search with two to four times the tries found a path more than 0.1 eV lower, or one with no barrier, in 6, where barriers averaged 1.0 eV. Six slower ones hadn't ended, and neither search can find a mechanism that wasn't among its routes.", "On our structures, mostly of non-metals, VASP's single points repeated 133 of r²SCAN+rVV10's barriers to 0.008 eV on average (1% of their mean size), and 159 reaction energies to 0.012 eV (1%). A finer k-mesh moved such values by under 0.01 eV on average (under 1%), and by 0.17 eV at most.", "Energies are electronic ones, extrapolated to no smearing, with no zero-point, thermal or entropy terms and no spin–orbit coupling. They hold for this slab and coverage, and the slab's size wasn't varied for this case."], "reacting_bonds": {"site_and_mechanism": "AsH₂ goes to a surface Si atom and H to the other", "bonds_to_form": ["As145–Si12", "H146–Si11"], "bonds_to_break": ["As145–H146"]}, "outcome": "One saddle was found on the path.", "values": [{"quantity": "barrier", "definition": "The energy of the saddle less that of the path's start.", "eV": {"r²SCAN+rVV10": 0.58, "HSE06-D3(BJ)": 0.65, "rev-vdW-DF2": 0.56, "RPBE": 0.53}, "agreement": "The slab's 3 methods with dispersion span 0.09 eV, or 16% of r²SCAN+rVV10's value.", "zero_point_term_to_add_eV": {"r²SCAN+rVV10": -0.09}}, {"quantity": "saddle's energy from the gas", "definition": "The energy of the saddle less that of the reactants apart. It's negative where the saddle lies below the gas's level.", "eV": {"r²SCAN+rVV10": -0.43, "HSE06-D3(BJ)": -0.55, "rev-vdW-DF2": -0.3, "RPBE": 0.1}, "agreement": "The slab's 3 methods with dispersion agree on the sign, and span 0.25 eV, or 58% of r²SCAN+rVV10's value. RPBE, without dispersion, has the opposite sign to r²SCAN+rVV10.", "zero_point_term_to_add_eV": {"r²SCAN+rVV10": -0.01}}, {"quantity": "reverse barrier", "definition": "The energy of the saddle less that of the path's end.", "eV": {"r²SCAN+rVV10": 2.1, "HSE06-D3(BJ)": 2.05, "rev-vdW-DF2": 1.99, "RPBE": 1.97}, "agreement": "The slab's 3 methods with dispersion span 0.11 eV, or 5% of r²SCAN+rVV10's value.", "zero_point_term_to_add_eV": {"r²SCAN+rVV10": -0.08}}, {"quantity": "adsorption energy", "definition": "The energy of the path's start less that of the reactants apart. It's negative where the gas binds. In that state Si12–As145 formed already, though none of the step's bonds has parted. Only places near the reacting sites were searched.", "eV": {"r²SCAN+rVV10": -1.01, "HSE06-D3(BJ)": -1.2, "rev-vdW-DF2": -0.85, "RPBE": -0.43}, "agreement": "The slab's 3 methods with dispersion agree on the sign, and span 0.35 eV, or 35% of r²SCAN+rVV10's value. RPBE, without dispersion, has the same sign as r²SCAN+rVV10.", "zero_point_term_to_add_eV": {"r²SCAN+rVV10": 0.07}}, {"quantity": "reaction energy", "definition": "The energy of the path's end less that of the reactants apart. It's negative where the step releases energy. The product is the minimum in which this path ends, and may not be the lowest.", "eV": {"r²SCAN+rVV10": -2.53, "HSE06-D3(BJ)": -2.6, "rev-vdW-DF2": -2.29, "RPBE": -1.87}, "agreement": "The slab's 3 methods with dispersion agree on the sign, and span 0.31 eV, or 12% of r²SCAN+rVV10's value. RPBE, without dispersion, has the same sign as r²SCAN+rVV10.", "zero_point_term_to_add_eV": {"r²SCAN+rVV10": 0.07}}], "rate_constants": {"about": "log₁₀ of rates in s⁻¹ over one saddle at one site, by harmonic transition-state theory. Each takes its method's energies, and r²SCAN+rVV10's quantum vibrations of the atoms that the zero-point terms cover, with those under 50 cm⁻¹ raised to that. The spread is that of the methods with dispersion. It isn't the whole error, since tunnelling, other paths, anharmonic motion and the other atoms' entropy are left out. None is given where a barrier is too low for the theory, or from a molecule that the method binds by under 3kT. They haven't been checked against measurements, and aren't rates of growth or etching.", "tables": [{"of": "From the gas over the saddle. It's for a free site and an ideal gas at 1 Torr, and holds while adsorbed molecules mostly desorb again. None is given where they would mostly fill the site.", "rates": [{"celsius": 400, "log10_per_second": {"r²SCAN+rVV10": null, "HSE06-D3(BJ)": null, "rev-vdW-DF2": 4.3, "RPBE": 1.3}}, {"celsius": 600, "log10_per_second": {"r²SCAN+rVV10": null, "HSE06-D3(BJ)": null, "rev-vdW-DF2": 3.9, "RPBE": 1.6}}, {"celsius": 800, "log10_per_second": {"r²SCAN+rVV10": 4.3, "HSE06-D3(BJ)": null, "rev-vdW-DF2": 3.7, "RPBE": 1.8}}, {"celsius": 1000, "log10_per_second": {"r²SCAN+rVV10": 4.1, "HSE06-D3(BJ)": null, "rev-vdW-DF2": 3.6, "RPBE": 2.0}}]}, {"of": "From the path's start over the saddle. The molecule can desorb instead, so this doesn't rank gases by how readily they react.", "rates": [{"celsius": 400, "log10_per_second": {"r²SCAN+rVV10": 8.8, "HSE06-D3(BJ)": 8.3, "rev-vdW-DF2": 9.0, "RPBE": 9.2}, "spread_in_decades": 0.7}, {"celsius": 600, "log10_per_second": {"r²SCAN+rVV10": 9.7, "HSE06-D3(BJ)": 9.3, "rev-vdW-DF2": 9.9, "RPBE": 10.0}, "spread_in_decades": 0.6}, {"celsius": 800, "log10_per_second": {"r²SCAN+rVV10": 10.3, "HSE06-D3(BJ)": 10.0, "rev-vdW-DF2": 10.4, "RPBE": 10.5}, "spread_in_decades": 0.4}, {"celsius": 1000, "log10_per_second": {"r²SCAN+rVV10": 10.7, "HSE06-D3(BJ)": 10.4, "rev-vdW-DF2": 10.8, "RPBE": 10.9}, "spread_in_decades": 0.4}]}, {"of": "Backwards from the path's end over the saddle.", "rates": [{"celsius": 400, "log10_per_second": {"r²SCAN+rVV10": -2.3, "HSE06-D3(BJ)": -1.9, "rev-vdW-DF2": -1.4, "RPBE": -1.3}, "spread_in_decades": 0.9}, {"celsius": 600, "log10_per_second": {"r²SCAN+rVV10": 1.3, "HSE06-D3(BJ)": 1.5, "rev-vdW-DF2": 1.9, "RPBE": 2.0}, "spread_in_decades": 0.6}, {"celsius": 800, "log10_per_second": {"r²SCAN+rVV10": 3.5, "HSE06-D3(BJ)": 3.7, "rev-vdW-DF2": 4.0, "RPBE": 4.1}, "spread_in_decades": 0.5}, {"celsius": 1000, "log10_per_second": {"r²SCAN+rVV10": 5.0, "HSE06-D3(BJ)": 5.2, "rev-vdW-DF2": 5.5, "RPBE": 5.5}, "spread_in_decades": 0.5}]}]}, "notes": ["HSE06-D3(BJ)'s values are less sure, since the program warned of the surface before the step, the path's start, the saddle and the path's end (dispersion reference change)."], "states": {"about": "All of these are r²SCAN+rVV10's, unless a key names another method. An atom's number is its place in the cell, and a bonded neighbour is any atom within about 1.3 times the sum of the covalent radii, which at a saddle can be a mere contact. Energies count from the surface before the step, with any arriving gas far away. An imaginary wavenumber is from DFT's curvature along a direction that the optimiser's model gave, so its size is a lower limit. Stiff vibrations are the harmonic ones above 1300 cm⁻¹, of the atoms around the reacting bonds alone. Bader's charges are left out where their basins were doubtful, and on a slab with covalent bonds between like atoms, where their signs can mislead. Löwdin's are on another scale, and are too positive by the electrons that their orbitals miss, as their mean shows. A slab's gap and edges are those of the whole thin slab at its k-points, surface states and underside included, so they aren't the material's own. Those points omit Γ, so they can overstate even the slab's gap, and serve only to compare states. Where a molecule has no bound empty level, its LUMO is a state of its box. The dipole is the whole cell's, and is positive where its positive end is on top.", "in_order": [{"state": "the surface before the step", "is": "a minimum", "bonded_neighbours_Å": {"Si11": "Si12 2.34, Si23 2.39, Si27 2.39", "Si12": "Si24 2.33, Si28 2.33, Si11 2.34"}, "loewdin_charges_e": {"Si11": -0.12, "Si12": 0.24, "mean of all atoms": 0.04}, "gap_eV": {"r²SCAN+rVV10": 0.58, "HSE06-D3(BJ)": 0.96}, "band_edges_from_the_vacuum_eV": {"r²SCAN+rVV10": {"highest_filled": -5.34, "lowest_empty": -4.76}, "HSE06-D3(BJ)": {"highest_filled": -5.51, "lowest_empty": -4.55}}, "dipole_e_Å": -0.33}, {"state": "the arriving gas", "is": "a molecule of AsH₃", "lengths_Å": {"As145–H146": 1.52}, "stiff_vibrations_per_cm": [2189, 2204, 2204], "bonded_neighbours_Å": {"As145": "H148 1.52, H147 1.52, H146 1.52", "H146": "As145 1.52"}, "loewdin_charges_e": {"As145": 0.09, "H146": 0.03, "mean of all atoms": 0.04}, "homo_lumo_gap_eV": {"r²SCAN+rVV10": 6.79, "HSE06-D3(BJ)": 6.85}}, {"state": "the path's start", "is": "a minimum", "energy_eV": -1.01, "lengths_Å": {"As145–Si12": 2.42, "H146–Si11": 4.3, "As145–H146": 1.5}, "stiff_vibrations_per_cm": [2137, 2260, 2279], "bonded_neighbours_Å": {"Si11": "Si23 2.40, Si27 2.40, Si12 2.42", "Si12": "Si24 2.36, Si28 2.36, Si11 2.42, As145 2.42", "As145": "H146 1.50, H147 1.50, H148 1.51, Si12 2.42", "H146": "As145 1.50"}, "loewdin_charges_e": {"Si11": -0.19, "Si12": 0.12, "As145": 0.44, "H146": 0.07, "mean of all atoms": 0.04}, "gap_eV": {"r²SCAN+rVV10": 0.61, "HSE06-D3(BJ)": 0.99}, "dipole_e_Å": 0.19}, {"state": "the saddle", "is": "a saddle", "energy_eV": -0.43, "lengths_Å": {"As145–Si12": 2.4, "H146–Si11": 2.14, "As145–H146": 1.64}, "angles_deg": {"H146–As145–Si12": 86, "As145–H146–Si11": 114}, "imaginary_wavenumber_per_cm": 852, "stiff_vibrations_per_cm": [1476, 2110, 2245], "bonded_neighbours_Å": {"Si11": "Si23 2.38, Si27 2.38, Si12 2.42", "Si12": "Si24 2.35, Si28 2.35, Si11 2.42, As145 2.40", "As145": "H147 1.50, H148 1.52, H146 1.64, Si12 2.40", "H146": "As145 1.64"}, "loewdin_charges_e": {"Si11": -0.15, "Si12": 0.1, "As145": 0.31, "H146": 0.06, "mean of all atoms": 0.04}, "gap_eV": {"r²SCAN+rVV10": 0.62, "HSE06-D3(BJ)": 0.99}, "dipole_e_Å": 0.12}, {"state": "the path's end", "is": "a minimum", "energy_eV": -2.53, "lengths_Å": {"As145–Si12": 2.38, "H146–Si11": 1.49, "As145–H146": 3.89}, "stiff_vibrations_per_cm": [2121, 2148, 2165], "bonded_neighbours_Å": {"Si11": "H146 1.49, Si23 2.36, Si27 2.36, Si12 2.40", "Si12": "Si28 2.36, Si24 2.36, Si11 2.40, As145 2.38", "As145": "H147 1.52, H148 1.53, Si12 2.38", "H146": "Si11 1.49"}, "loewdin_charges_e": {"Si11": 0.17, "Si12": 0.11, "As145": 0.03, "H146": -0.04, "mean of all atoms": 0.04}, "gap_eV": {"r²SCAN+rVV10": 0.64, "HSE06-D3(BJ)": 1.02}, "dipole_e_Å": -0.25}]}, "structures": {"about": "Positions in Å of the reacting groups and the atoms that hold them, with the vacuum along +z. The slab is periodic in its plane, so two bonded atoms may be printed a cell apart. The minima and saddles are r²SCAN+rVV10's.", "the path's start": "Si11 8.31 7.69 15.33; Si12 10.67 7.69 14.75; Si23 7.81 5.89 13.82; Si24 11.40 5.68 13.76; Si27 7.81 9.48 13.82; Si28 11.40 9.70 13.76; As145 11.87 7.68 16.85; H146 11.66 8.85 17.77; H147 11.66 6.53 17.78; H148 13.38 7.69 16.70", "the saddle": "Si11 8.38 7.69 15.18; Si12 10.77 7.69 14.78; Si23 7.78 5.85 13.80; Si24 11.42 5.67 13.79; Si27 7.80 9.52 13.79; Si28 11.42 9.71 13.77; As145 10.87 7.81 17.18; H146 9.25 8.06 17.11; H147 10.92 6.39 17.68; H148 11.96 8.46 18.01", "the path's end": "Si11 8.49 7.69 15.00; Si12 10.90 7.69 14.98; Si23 7.80 5.81 13.76; Si24 11.42 5.72 13.79; Si27 7.80 9.57 13.76; Si28 11.41 9.66 13.79; As145 11.72 7.83 17.22; H146 7.92 7.69 16.38; H147 11.67 6.31 17.38; H148 13.16 7.77 16.71"}, "run_times": ["relaxations with the learned potential PET-MAD and D3(BJ) (144 atoms): 34 s on 8 vCPUs (AMD EPYC).", "r²SCAN+rVV10 relaxation in our DFT code, with the learned potential PET-MAD choosing the steps, 3 runs (144 to 148 atoms): 44 to 76 s each on 16 vCPUs (AMD EPYC).", "r²SCAN+rVV10 single point in our DFT code, with a search for lower electronic states, 6 runs (144 to 148 atoms): 110 to 180 s each on 16 vCPUs (AMD EPYC).", "search for the step's paths with the learned potential PET-MAD and D3(BJ), 2 runs (148 to 162 atoms): 3,079 to 4,608 s each on 16 vCPUs (AMD EPYC).", "r²SCAN+rVV10 relaxation of a molecule in our DFT code, with the learned potential PET-MAD choosing the steps (4 atoms): 14 s on 8 vCPUs (AMD EPYC).", "r²SCAN+rVV10 single point of a molecule in our DFT code, with a search for lower electronic states (4 atoms): 15 s on 8 vCPUs (AMD EPYC).", "r²SCAN+rVV10 search for saddles and their ends in our DFT code, with the learned potential PET-MAD choosing the steps (148 atoms): 895 s on 16 vCPUs (AMD EPYC).", "rev-vdW-DF2 single point of a molecule in our DFT code, with a search for lower electronic states (4 atoms): 11 s on 8 vCPUs (AMD EPYC).", "RPBE single point of a molecule in our DFT code, with a search for lower electronic states (4 atoms): 7 s on 8 vCPUs (AMD EPYC).", "HSE06-D3(BJ) single point of a molecule in our DFT code, with a search for lower electronic states (4 atoms): 12 s on 8 vCPUs (AMD EPYC).", "rev-vdW-DF2 single point in our DFT code, with a search for lower electronic states (144 atoms): 59 s on 16 vCPUs (AMD EPYC).", "RPBE single point in our DFT code, with a search for lower electronic states (144 atoms): 51 s on 16 vCPUs (AMD EPYC).", "HSE06-D3(BJ) single point in our DFT code, with a search for lower electronic states (144 atoms): 22 s on one H200.", "rev-vdW-DF2 single points on 3 structures in our DFT code, with a search for lower electronic states (148 atoms): 191 s on 16 vCPUs (AMD EPYC).", "RPBE single points on 3 structures in our DFT code, with a search for lower electronic states (148 atoms): 158 s on 16 vCPUs (AMD EPYC).", "HSE06-D3(BJ) single points on 3 structures in our DFT code, with a search for lower electronic states (148 atoms): 58 s on one H200.", "r²SCAN+rVV10 force constants by finite differences in our DFT code, 4 runs (144 to 148 atoms): 368 to 653 s each on 16 vCPUs (AMD EPYC).", "r²SCAN+rVV10 force constants by finite differences in our DFT code (4 atoms): 38 s on 8 vCPUs (AMD EPYC)."]}